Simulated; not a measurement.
{"formula": "Ge2TeSe", "space_group": "R3m", "property": "Seebeck coefficient against doping and temperature", "of": {"carriers": "electrons"}, "method": {"name": "Boltzmann equation at a constant relaxation time, on r²SCAN's bands with spin–orbit coupling and without rVV10", "program": "The DFT code and BoltzTraP2 26.3.1", "known_error": "In our tests on 18 doped crystals with gaps under 1 eV in r²SCAN, it missed 76 measured coefficients by 24 μV/K in the median, and nine in ten by under 100."}, "notes": ["BoltzTraP2 interpolated the bands from 427 k-points that symmetry leaves distinct, and misses further points near the edges by about 1 meV.", "Each mass is that of one parabolic band with as many electrons and the same conductivity or Seebeck coefficient. Those are of the electrons alone, and count the undoped crystal's own among them.", "The values without an axis are for grains of all orientations side by side.", "While one sign of carrier conducts, the coefficient depends on how the relaxation time changes with energy, and not on its length. The second set of values has scattering in proportion to the density of states, which in doped crystals missed measurements by more, nearly always falling short, and sometimes had the wrong sign.", "The highest power factor is sought among the dopings of 10¹⁷ to 10²¹ per cm³ that give the coefficient the carriers' own sign, and leave the Fermi level within 0.5 eV of the gap.", "Doping only moves the Fermi level in the static crystal's bands, which is crude at 10²¹ per cm³. Phonon drag and polarons are left out, and whether the crystal can be so doped or so heated isn't calculated.", "The remaining notes are on the crystal's structure and ground state.", "With spin–orbit coupling a gap in r²SCAN+rVV10 is usually too narrow, so it needn't be nearer the real one than the gap without."], "caution": "Some of these results are doubtful; see the notes after them.", "structure": {"cell": {"a": 3.941, "c": 23.933}, "sites": [["Ge", "3a", 0, 0, 0], ["Ge", "3a", 0, 0, 0.17], ["Te", "3a", 0, 0, 0.5681], ["Se", "3a", 0, 0, 0.3864]], "relaxed_in": "r²SCAN+rVV10", "starting_structure": "a calculated one from the Alexandria database"}, "values": {"net_doping_per_cm3": [1e+18, 1e+19, 1e+20, 1e+21], "seebeck_coefficient_microvolt_per_K": {"300 K": [-254, -271, -112, -31], "600 K": [-101, -184, -181, -64], "900 K": [-92, -120, -202, -95]}, "seebeck_coefficient_with_scattering_by_density_of_states_microvolt_per_K": {"300 K": [-186, -204, -74, 1], "600 K": [-8, -87, -125, -9], "900 K": [-4, -25, -120, -24]}, "seebeck_coefficient_by_axis_microvolt_per_K": {"a": {"300 K": [-214, -272, -113, -34], "600 K": [-65, -159, -184, -67], "900 K": [-64, -95, -200, -98]}, "c": {"300 K": [-336, -270, -108, -25], "600 K": [-194, -241, -176, -56], "900 K": [-164, -184, -205, -86]}}, "conductivity_over_relaxation_time_1e18_per_ohm_m_s": {"300 K": [0.22, 1.2, 12, 90], "600 K": [2.0, 2.3, 11, 88], "900 K": [5.4, 5.6, 12, 83]}, "conductivity_over_relaxation_time_by_axis_1e18_per_ohm_m_s": {"a": {"300 K": [0.23, 1.2, 11, 96], "600 K": [2.1, 2.4, 11, 93], "900 K": [5.8, 6.0, 12, 88]}, "c": {"300 K": [0.21, 1.3, 12, 78], "600 K": [1.6, 2.2, 11, 77], "900 K": [4.4, 4.7, 11, 73]}}, "undoped_seebeck_coefficient_microvolt_per_K": {"300 K": -92, "600 K": -89, "900 K": -88}, "undoped_seebeck_coefficient_with_scattering_by_density_of_states_microvolt_per_K": {"300 K": -42, "600 K": 2, "900 K": -1}, "undoped_seebeck_coefficient_by_axis_microvolt_per_K": {"a": {"300 K": -33, "600 K": -52, "900 K": -61}, "c": {"300 K": -243, "600 K": -185, "900 K": -162}}, "undoped_conductivity_over_relaxation_time_1e18_per_ohm_m_s": {"300 K": 0.17, "600 K": 1.9, "900 K": 5.3}, "undoped_conductivity_over_relaxation_time_by_axis_1e18_per_ohm_m_s": {"a": {"300 K": 0.19, "600 K": 2.1, "900 K": 5.8}, "c": {"300 K": 0.15, "600 K": 1.6, "900 K": 4.3}}, "undoped_carriers_of_each_sign_per_cm3": {"300 K": 8.4e+17, "600 K": 1e+19, "900 K": 3e+19}, "fermi_level_above_the_conduction_band_bottom_eV": {"300 K": [-0.06, -0.01, 0.09, 0.36], "600 K": [-0.08, -0.05, 0.06, 0.35], "900 K": [-0.09, -0.08, 0.02, 0.32]}, "conductivity_mass_in_electron_masses": {"300 K": [0.23, 0.23, 0.24, 0.31], "600 K": [0.25, 0.25, 0.26, 0.32], "900 K": [0.27, 0.27, 0.27, 0.34]}, "seebeck_mass_in_electron_masses": {"300 K": [0.83, 0.84, 0.89, 1.0], "600 K": [0.89, 0.89, 0.91, 1.1], "900 K": [0.94, 0.94, 0.95, 1.1]}, "highest_power_factor_over_relaxation_time_1e10_W_per_m_K2_s": {"300 K": 14, "600 K": 40, "900 K": 75}, "doping_at_that_power_factor_per_cm3": {"300 K": 7e+19, "600 K": 2e+20, "900 K": 7e+20}, "seebeck_coefficient_at_that_power_factor_microvolt_per_K": {"300 K": -130, "600 K": -127, "900 K": -111}, "gap_of_these_bands_eV": 0.15}, "ground_state": {"method": "r²SCAN+rVV10", "program": "dft", "energy_above_hull_meV_per_atom": 85, "magnetic_order": "none"}, "notes_on_the_results": {"notes": ["The undoped crystal's own electrons and holes change the coefficient by 10 μV/K or more up to 10¹⁸ per cm³ at 300 K, up to 10¹⁹ at 600 K and up to 10²⁰ at 900 K, and the second set's often at heavier doping and lower temperature too. Those values hang on the gap, and on giving electrons and holes the same relaxation time. r²SCAN usually makes a gap too narrow. HSE06 gives these bands a gap of 0.30 eV.", "The bands have a gap of 0.15 eV, against a gap of 0.29 eV without spin–orbit coupling.", "Within 0.3 eV of their bottom, the conduction bands have minima at a point near k = (0.4, 0, 0.93) (6 valleys, with one spin) and at a point near k = (0.4, 0, 0.93) (6 valleys, with one spin, 0.02 eV higher). Here k is in the reciprocal axes of the conventional cell. Valleys with a barrier of under 15 meV between them count as one. Where the coupling parts the spins, a valley that is named for a point may lie beside it.", "The undoped values hang on the gap, and the coefficient above all on the assumption that electrons and holes have the same relaxation time. At 600 K the two sets disagree even in its sign, so the bands alone don't settle it.", "The remaining notes are on the crystal's structure and ground state.", "Another structure of this formula, one from the Materials Project in space group R-3m, whose strongest bonds, judged by their lengths, form a three-dimensional network, lies 11 meV per atom below the crystal.", "In r²SCAN+rVV10, a gap as narrow as this crystal's is often half the real one, or less."]}, "run_times": {"this_property": ["r²SCAN single point, 2 runs (4 atoms): 5 s (100 k-points) and 7 s (432 k-points) on 4 vCPUs (AMD EPYC).", "r²SCAN single point with band energies, 5 runs (4 atoms, 256 k-points): from 6 s (bands at 23 k-points) to 10 s (bands at 152 k-points) on 4 vCPUs (AMD EPYC), summing to 36 s.", "r²SCAN+SOC single point with band energies, 2 runs (4 atoms, 242 k-points): 26 s (bands at 49 k-points) and 30 s (bands at 43 k-points) on 4 vCPUs (AMD EPYC).", "r²SCAN+SOC single point with band energies, 2 runs (4 atoms, 242 k-points): 17 s (bands at 161 k-points) and 24 s (bands at 214 k-points) on 16 vCPUs (AMD EPYC).", "BoltzTraP2, band interpolation and Boltzmann transport (4 atoms, 8 bands, 427 irreducible k-points): 28 s on 4 vCPUs (Intel Xeon).", "BoltzTraP2, band interpolation and search for valleys (4 atoms, 8 bands, 427 irreducible k-points): 24 s on 4 vCPUs (Intel Xeon).", "Together these used 21 vCPU-minutes."]}}